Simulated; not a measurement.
{"formula": "C11H16Cl2N2OPdS", "space_group": "P-1", "property": "orbital make-up of the electronic states", "method": {"name": "r²SCAN+rVV10, with Löwdin's projections of the states", "program": "our DFT code", "known_error": "In our tests on 61 crystals, our DFT code and VASP agreed within 0.05 eV on a centre and 1 point on a share nine times in ten, but another choice of orbitals often changes a share by 10 to 60% of itself, and typically moves a centre by 0.1 eV, or by 0.3 for an early metal's d and 0.7 for a metal's p."}, "notes": ["Our DFT code projects the states on free atoms' orbitals, made orthogonal by Löwdin's method, and our own script averages over energy, so counts and shares are approximate.", "A shell's centre is the mean energy of the middle 80% of its filled states, over all its element's atoms, and its marks are the means around their 10% and 90% points. Its count includes its share of the bonds, so a formally empty shell has one too.", "Energies are from the valence-band top, and states are counted down to −12 eV. A shell may have gaps between its marks, so its centre is a mean and needn't be a level. Weight in a distant band can pull a mark far out, and the centre too.", "The shares of the highest filled and the lowest empty state are means over any states that are degenerate with them. Those within 0.3 eV can differ, since a flatter band nearby can outweigh that state.", "The rest of the states lies in shells that aren't named, such as most elements' outer s, or in no orbital, as between the atoms. Most metals' empty p shells aren't projected on, so their neighbours' counts and shares take in part of that weight.", "The remaining notes are on the crystal's structure and ground state.", "In a crystal of molecules, the gap in r²SCAN+rVV10 was typically 35 to 45% narrower than by G₀W₀ in our tests."], "caution": "Some of these results are doubtful; see the notes after them.", "values": {"filled_shells": {"N 2p": {"electrons_per_atom": 3.5, "centre_eV": -4.62, "lower_mark_eV": -10.1, "upper_mark_eV": -1.0}, "H 1s": {"electrons_per_atom": 0.7, "centre_eV": -5.54, "lower_mark_eV": -10.0, "upper_mark_eV": -2.7}, "Pd 4d": {"electrons_per_atom": 8.8, "centre_eV": -1.6, "lower_mark_eV": -4.2, "upper_mark_eV": -0.3}, "C 2p": {"electrons_per_atom": 2.8, "centre_eV": -5.2, "lower_mark_eV": -9.1, "upper_mark_eV": -1.7}, "O 2p": {"electrons_per_atom": 4.5, "centre_eV": -3.75, "lower_mark_eV": -8.6, "upper_mark_eV": -0.5}, "S 3p": {"electrons_per_atom": 3.8, "centre_eV": -3.87, "lower_mark_eV": -7.6, "upper_mark_eV": -0.9}, "Cl 3p": {"electrons_per_atom": 5.5, "centre_eV": -1.62, "lower_mark_eV": -3.6, "upper_mark_eV": -0.4}}, "shares_within_0.3_eV_of_the_valence_band_top_percent": {"Pd 4d": 37, "C 2p": 15, "O 2p": 13, "Cl 3p": 10, "N 2p": 7, "S 3p": 7, "H 1s": 3, "the rest": 8}, "shares_within_0.3_eV_of_the_conduction_band_bottom_percent": {"Pd 4d": 39, "Cl 3p": 22, "S 3p": 11, "N 2p": 11, "C 2p": 8, "H 1s": 1, "the rest": 8}, "shares_of_the_highest_filled_state_percent": {"Pd 4d": 36, "C 2p": 17, "O 2p": 13, "S 3p": 10, "N 2p": 9, "H 1s": 4, "Cl 3p": 2, "the rest": 9}, "shares_of_the_lowest_empty_state_percent": {"Pd 4d": 39, "Cl 3p": 23, "N 2p": 12, "S 3p": 9, "C 2p": 8, "H 1s": 2, "the rest": 8}}, "structure": {"cell": {"a": 8.222, "b": 9.41, "c": 10.387, "alpha": 110.44, "beta": 111.89, "gamma": 97.25}, "sites": [["N", "2i", 0.0754, 0.1857, 0.1363], ["N", "2i", 0.2617, 0.3743, 0.617], ["H", "2i", 0.1238, 0.2681, -0.0094], ["H", "2i", 0.2037, 0.7725, 0.1718], ["H", "2i", 0.2142, 0.5776, 0.7447], ["H", "2i", 0.2297, 0.5767, 0.5785], ["H", "2i", 0.2843, 0.3572, 0.8177], ["H", "2i", 0.273, 0.3809, 0.4218], ["H", "2i", 0.3066, 0.1179, 0.3108], ["H", "2i", 0.3273, 0.0841, 0.4733], ["H", "2i", 0.3322, 0.9449, 0.8757], ["H", "2i", 0.3541, 0.2126, 0.7057], ["H", "2i", 0.3577, 0.5781, 0.2117], ["H", "2i", 0.4401, 0.8805, 0.1038], ["H", "2i", 0.3837, 0.5806, 0.0503], ["H", "2i", 0.4799, 0.3696, 0.5517], ["H", "2i", 0.4275, 0.3754, 0.2858], ["H", "2i", 0.5012, 0.7701, 0.8224], ["Pd", "2i", 0.0177, 0.7538, 0.4835], ["C", "2i", 0.0175, 0.2201, 0.0151], ["C", "2i", 0.0503, 0.8716, 0.83], ["C", "2i", 0.166, 0.8026, 0.075], ["C", "2i", 0.2379, 0.899, 0.9117], ["C", "2i", 0.2711, 0.1482, 0.4061], ["C", "2i", 0.2891, 0.5492, 0.6767], ["C", "2i", 0.2956, 0.8622, 0.0365], ["C", "2i", 0.3299, 0.3252, 0.4978], ["C", "2i", 0.36, 0.3378, 0.7496], ["C", "2i", 0.4426, 0.5565, 0.1507], ["C", "2i", 0.4898, 0.644, 0.777], ["O", "2i", 0.4354, 0.3933, 0.0957], ["S", "2i", 0.0248, 0.0706, 0.3263], ["Cl", "2i", 0.0638, 0.5841, 0.2827], ["Cl", "2i", 0.3238, 0.8995, 0.6011]], "relaxed_in": "r²SCAN+rVV10", "starting_structure": "a measured one from the Crystallography Open Database"}, "ground_state": {"method": "r²SCAN+rVV10", "program": "our DFT code", "energy_above_hull_meV_per_atom": 242, "magnetic_order": "none"}, "notes_on_the_results": {"notes": ["What a shell has below the lowest energy that is counted, as in the 2s bands of N, O and F, is left out, so its count can be short. That limit may run through a band here, so the marks and centres of N 2p may depend on it.", "The remaining notes are on the crystal's structure and ground state.", "Its volume ends 6% smaller than in the measured structure from which it began. The calculation leaves out thermal and zero-point expansion."]}, "run_times": {"this_property": ["Our DFT code, r²SCAN+rVV10 single point with density of states (68 atoms, 36 k-points, 392-point k-mesh for the density of states): 5.1 min on 16 vCPUs (Intel Xeon)."]}}